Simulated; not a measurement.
{"material": "amorphous SiO₂ on InGaAs₂", "family": "amorphous oxides melted in DFT on cubic channels", "design": {"channel": "InGaAs2", "host": "Si", "guest": null, "share": 0.4, "nitrogen": 0}, "what": "one periodic stack of amorphous SiO₂ and InGaAs₂(001), with two interfaces", "formula": "Ga24In24As40O118Si53", "method": "A stack is periodic, with two abrupt interfaces on InGaAs₂(001), and has no native oxide, interlayer, hydrogen or fixed charge. Both of the channel's faces end in Ga and In. The insulator has just enough extra anions to take the electrons of the faces' cut bonds. The channel is an unstrained, ordered cell of eight atoms, and not a random alloy. The insulator was first melted and quenched between the faces by the learned potential PET-MAD. It was melted again by Langevin dynamics in r²SCAN (420 eV, Γ point, steps of 3 fs, every mass set to 25 u), for 3.6 ps at 4500 K, and cooled over 8.1 ps. The channel was held as the potential had left it, and its outer three planes were freed below 1100 K. Then r²SCAN relaxed it for up to about eight steps at one k-point, with the channel's inner planes held, and lined up the two sides by the potentials at their atoms. The insulator's edges are medians over 6 cells of the glass alone, which PET-MAD quenched and r²SCAN relaxed. They are from PBE0 with 1/ε∞ of exact exchange, in one snapshot of PET-MAD's zero-point and 300 K vibrations. The channel's edges are HSE06's at r²SCAN's lattice, with the valence edge raised as spin–orbit coupling raises r²SCAN's. The code is our DFT code, but for the channel's lattice and spin–orbit shift and the glass's ε∞, which are VASP's.", "check_against_measurements": {"summary": "This method failed its check, on eight pairs whose measured values were already known, all by internal photoemission in one group. The insulator's conduction edge over the channel's valence edge was 0.46 eV off about its mean miss (root mean square), where 0.35 was asked. The same stacks gave about 0.6 without the DFT melt, and one value for every pair would give 0.22. The edge lay 0.4 eV too low on silicon, on average, with ZrO₂'s 0.9 eV too low, and 0.4 eV too high on Ge and GaAs. Barriers for holes weren't scored. The channel's gap, which the barrier for electrons subtracts, is unchecked, as are the density, the permittivity and the bonds.", "properties": {}}, "caveats": ["The channel's faces keep much of the shape that the potential gave them. In trials, about three quarters of silicon's bonds to the insulator outlasted the DFT melt, and a third of Ge's and GaAs's. A silica-rich glass may melt only in part, as half or more of a silica layer's bonds outlasted it too.", "A stack has a gap if r²SCAN gives it over 0.3 eV at its one k-point. The others are averaged in, and the mean is unsound if they are the majority.", "By our own rule, a cell is partly crystallised if its cations' strongest Bragg peak is over half a perfect crystal's. Glassy ones have 0.15 to 0.4 of it, and some lie between.", "The hybrid's gaps of these glasses can miss those of real films by about 2 eV either way. Silica's is 9.9 eV against a measured 8.9 (Afanas'ev and Stesmans, 2000)."], "this_stack": {"electron_barrier_ev": 4.854, "hole_barrier_ev": 4.455, "r2scan_gap_at_one_k_point_ev": 1.167}, "mean_of_all_stacks": {"electron_barrier_ev": 4.566, "hole_barrier_ev": 4.743, "percent_with_a_gap": 75.0}, "partly_crystallised": false, "strongest_bragg_peak_of_the_cations": 0.195, "mean_atom_of_the_channel_faces": {"bonds_to_insulator_anions": 1.875, "bonds_to_insulator_cations": 0.125, "bonds_along_the_face": 0.0, "share_with_under_four_bonds": 0.312}, "largest_force_left_ev_angstrom": 0.096, "without_the_dft_melt": {"electron_barrier_ev": 4.923, "hole_barrier_ev": 4.386}, "share_of_face_bonds_that_outlasted_the_dft_melt": 0.48, "share_of_insulator_bonds_that_outlasted_it": 0.79, "oxygen_oxygen_bonds": 0, "structure_from_learned_potential": {"lattice_angstrom": [[11.782, 0.0, 0.0], [0.0, 11.782, 0.0], [0.0, 0.0, 33.727]], "sites_fractional": [["Ga", 0.0153, 0.9808, 0.4513], ["In", 0.307, 0.2838, 0.4317], ["Ga", 0.9906, 0.5058, 0.4215], ["In", 0.3052, 0.778, 0.4297], ["Ga", 0.5096, 0.0099, 0.4471], ["In", 0.7245, 0.2222, 0.4391], ["Ga", 0.5416, 0.489, 0.4278], ["In", 0.7276, 0.7216, 0.4312], ["As", 0.1273, 0.3779, 0.3937], ["As", 0.3971, 0.1262, 0.39], ["As", 0.1205, 0.8681, 0.3968], ["As", 0.4101, 0.6217, 0.3899], ["As", 0.6348, 0.3577, 0.3847], ["As", 0.898, 0.1187, 0.4033], ["As", 0.6092, 0.8785, 0.3955], ["As", 0.8871, 0.6436, 0.3843], ["Ga", 0.9992, 0.2453, 0.3523], ["In", 0.248, 0.0055, 0.3514], ["Ga", 0.0133, 0.7633, 0.3462], ["In", 0.2566, 0.5072, 0.3486], ["Ga", 0.5001, 0.2494, 0.346], ["In", 0.7587, 0.0039, 0.3534], ["Ga", 0.5082, 0.7552, 0.3469], ["In", 0.7531, 0.5026, 0.3459], ["As", 0.1151, 0.125, 0.3057], ["As", 0.385, 0.375, 0.3057], ["As", 0.1151, 0.625, 0.3057], ["As", 0.385, 0.875, 0.3057], ["As", 0.6151, 0.125, 0.3057], ["As", 0.885, 0.375, 0.3057], ["As", 0.6151, 0.625, 0.3057], ["As", 0.885, 0.875, 0.3057], ["Ga", 0.0, 0.0, 0.262], ["In", 0.25, 0.25, 0.262], ["Ga", 0.0, 0.5, 0.262], ["In", 0.25, 0.75, 0.262], ["Ga", 0.5, 0.0, 0.262], ["In", 0.75, 0.25, 0.262], ["Ga", 0.5, 0.5, 0.262], ["In", 0.75, 0.75, 0.262], ["As", 0.1151, 0.375, 0.2183], ["As", 0.385, 0.125, 0.2183], ["As", 0.1151, 0.875, 0.2183], ["As", 0.385, 0.625, 0.2183], ["As", 0.6151, 0.375, 0.2183], ["As", 0.885, 0.125, 0.2183], ["As", 0.6151, 0.875, 0.2183], ["As", 0.885, 0.625, 0.2183], ["Ga", 0.0, 0.25, 0.1747], ["In", 0.25, 0.0, 0.1747], ["Ga", 0.0, 0.75, 0.1747], ["In", 0.25, 0.5, 0.1747], ["Ga", 0.5, 0.25, 0.1747], ["In", 0.75, 0.0, 0.1747], ["Ga", 0.5, 0.75, 0.1747], ["In", 0.75, 0.5, 0.1747], ["As", 0.1151, 0.125, 0.131], ["As", 0.385, 0.375, 0.131], ["As", 0.1151, 0.625, 0.131], ["As", 0.385, 0.875, 0.131], ["As", 0.6151, 0.125, 0.131], ["As", 0.885, 0.375, 0.131], ["As", 0.6151, 0.625, 0.131], ["As", 0.885, 0.875, 0.131], ["Ga", 0.9944, 0.0058, 0.0907], ["In", 0.2594, 0.2427, 0.085], ["Ga", 0.0041, 0.4956, 0.0881], ["In", 0.2542, 0.7483, 0.0878], ["Ga", 0.505, 0.9932, 0.0854], ["In", 0.755, 0.2437, 0.0882], ["Ga", 0.4947, 0.5035, 0.0918], ["In", 0.7384, 0.7623, 0.0848], ["As", 0.1102, 0.3664, 0.041], ["As", 0.388, 0.1145, 0.0387], ["As", 0.1173, 0.8871, 0.0476], ["As", 0.3891, 0.6212, 0.0447], ["As", 0.619, 0.3916, 0.0522], ["As", 0.8689, 0.0977, 0.0447], ["As", 0.624, 0.8944, 0.0373], ["As", 0.8928, 0.6301, 0.0471], ["Ga", 0.9564, 0.2508, 0.0087], ["In", 0.1895, 0.0272, 0.9949], ["Ga", 0.9704, 0.7909, 0.0109], ["In", 0.2354, 0.5156, 0.0055], ["Ga", 0.5434, 0.2358, 0.0153], ["In", 0.8396, 0.0076, 0.9624], ["Ga", 0.4849, 0.7723, 0.0055], ["In", 0.7524, 0.5134, 0.0074], ["O", 0.1998, 0.1347, 0.8842], ["O", 0.2851, 0.9418, 0.7551], ["Si", 0.4796, 0.3763, 0.5084], ["O", 0.8507, 0.8532, 0.9892], ["O", 0.6726, 0.5292, 0.9559], ["O", 0.9524, 0.0056, 0.7155], ["Si", 0.6317, 0.2365, 0.5549], ["O", 0.9826, 0.5962, 0.5519], ["Si", 0.6829, 0.9284, 0.6477], ["O", 0.1255, 0.6079, 0.8059], ["O", 0.3971, 0.5386, 0.7293], ["O", 0.943, 0.9253, 0.566], ["Si", 0.5654, 0.4042, 0.6168], ["O", 0.8528, 0.7567, 0.5206], ["O", 0.5874, 0.0081, 0.8582], ["Si", 0.0055, 0.9005, 0.6899], ["Si", 0.2702, 0.9647, 0.4951], ["O", 0.6847, 0.6515, 0.8214], ["O", 0.7562, 0.6808, 0.727], ["O", 0.481, 0.8988, 0.923], ["O", 0.0285, 0.3732, 0.6834], ["O", 0.0556, 0.4492, 0.8547], ["Si", 0.0345, 0.8907, 0.9214], ["O", 0.1134, 0.9247, 0.8841], ["O", 0.6573, 0.5017, 0.8784], ["Si", 0.5541, 0.3093, 0.7024], ["Si", 0.4688, 0.5769, 0.5663], ["Si", 0.8824, 0.2354, 0.5881], ["Si", 0.4722, 0.4497, 0.7542], ["Si", 0.7514, 0.5745, 0.8546], ["O", 0.1444, 0.9955, 0.4799], ["Si", 0.5286, 0.9849, 0.8161], ["Si", 0.6605, 0.7208, 0.6953], ["O", 0.7779, 0.5433, 0.5235], ["O", 0.6459, 0.0616, 0.6515], ["O", 0.4569, 0.482, 0.6018], ["O", 0.7343, 0.9374, 0.5419], ["Si", 0.1825, 0.6923, 0.9249], ["O", 0.2784, 0.5056, 0.8522], ["O", 0.1002, 0.3505, 0.6092], ["Si", 0.9994, 0.4008, 0.6375], ["Si", 0.3545, 0.4148, 0.8284], ["Si", 0.8544, 0.6388, 0.5461], ["O", 0.5388, 0.7054, 0.7171], ["O", 0.2074, 0.3252, 0.7221], ["O", 0.6346, 0.2164, 0.7248], ["Si", 0.8625, 0.9946, 0.752], ["O", 0.886, 0.3374, 0.6217], ["O", 0.4764, 0.2165, 0.6746], ["O", 0.289, 0.7786, 0.9186], ["O", 0.9012, 0.9464, 0.4861], ["O", 0.6607, 0.2094, 0.9816], ["O", 0.0163, 0.9392, 0.6435], ["O", 0.0798, 0.7742, 0.9432], ["O", 0.6022, 0.3216, 0.5183], ["Si", 0.6166, 0.0855, 0.7382], ["O", 0.8579, 0.8605, 0.7644], ["Si", 0.9206, 0.9768, 0.6105], ["O", 0.798, 0.6616, 0.5891], ["Si", 0.476, 0.2785, 0.8972], ["O", 0.8372, 0.3562, 0.995], ["Si", 0.796, 0.7954, 0.8929], ["O", 0.3559, 0.8561, 0.989], ["O", 0.2677, 0.8496, 0.5222], ["O", 0.9853, 0.448, 0.7809], ["O", 0.1367, 0.6479, 0.8826], ["O", 0.5614, 0.8518, 0.8058], ["O", 0.1792, 0.7141, 0.642], ["O", 0.3857, 0.6749, 0.6634], ["O", 0.5017, 0.9277, 0.5583], ["O", 0.9129, 0.5315, 0.4659], ["Si", 0.4092, 0.6643, 0.7108], ["O", 0.574, 0.0735, 0.7834], ["O", 0.2201, 0.2401, 0.4799], ["Si", 0.3041, 0.7747, 0.6455], ["Si", 0.0471, 0.566, 0.7689], ["Si", 0.1484, 0.5514, 0.8489], ["Si", 0.8598, 0.8949, 0.5283], ["O", 0.5647, 0.283, 0.5939], ["O", 0.5734, 0.1499, 0.4506], ["O", 0.1936, 0.1792, 0.964], ["O", 0.1721, 0.0248, 0.8169], ["O", 0.668, 0.653, 0.6536], ["Si", 0.6482, 0.4419, 0.9211], ["O", 0.0116, 0.5409, 0.6357], ["O", 0.5211, 0.7094, 0.9569], ["O", 0.688, 0.8543, 0.6881], ["O", 0.6796, 0.5571, 0.4536], ["O", 0.4557, 0.4698, 0.8013], ["Si", 0.1193, 0.0452, 0.8602], ["O", 0.4505, 0.3942, 0.4606], ["O", 0.1969, 0.2209, 0.557], ["O", 0.9059, 0.8682, 0.9057], ["O", 0.1183, 0.4251, 0.5339], ["Si", 0.6707, 0.0987, 0.8802], ["O", 0.5754, 0.3913, 0.6639], ["Si", 0.6329, 0.773, 0.8363], ["O", 0.8853, 0.1857, 0.9595], ["O", 0.5902, 0.42, 0.734], ["O", 0.2878, 0.0011, 0.9384], ["O", 0.5971, 0.1117, 0.5413], ["O", 0.9108, 0.1141, 0.6085], ["O", 0.4188, 0.321, 0.7419], ["O", 0.3852, 0.2046, 0.9228], ["Si", 0.468, 0.9161, 0.6041], ["O", 0.0296, 0.9888, 0.9547], ["O", 0.7642, 0.2365, 0.5653], ["O", 0.21, 0.495, 0.6645], ["O", 0.268, 0.3535, 0.7973], ["O", 0.7803, 0.3557, 0.4725], ["O", 0.5762, 0.6557, 0.5789], ["O", 0.3664, 0.6629, 0.5563], ["O", 0.5182, 0.0284, 0.71], ["O", 0.7002, 0.8142, 0.927], ["O", 0.3926, 0.0063, 0.8188], ["Si", 0.2854, 0.0322, 0.7901], ["Si", 0.1002, 0.3151, 0.5627], ["Si", 0.1441, 0.4309, 0.7009], ["O", 0.5822, 0.8639, 0.6239], ["O", 0.3108, 0.7359, 0.7338], ["Si", 0.7872, 0.4875, 0.4795], ["O", 0.3568, 0.9414, 0.4565], ["O", 0.5828, 0.935, 0.487], ["O", 0.1177, 0.8606, 0.7139], ["O", 0.9914, 0.0919, 0.8582], ["Si", 0.1129, 0.558, 0.5469], ["O", 0.8194, 0.6608, 0.8851], ["O", 0.7707, 0.1358, 0.8497], ["Si", 0.513, 0.0876, 0.6654], ["O", 0.1237, 0.5349, 0.7312], ["O", 0.3592, 0.8323, 0.6069], ["O", 0.4102, 0.3252, 0.8585], ["O", 0.5217, 0.3836, 0.9243], ["Si", 0.8937, 0.1457, 0.8298], ["O", 0.9764, 0.2612, 0.5541], ["O", 0.9242, 0.7898, 0.694], ["O", 0.3023, 0.8795, 0.677], ["O", 0.1745, 0.6441, 0.5167], ["O", 0.2881, 0.1525, 0.7671], ["O", 0.925, 0.2788, 0.8255], ["O", 0.8031, 0.9234, 0.626], ["Si", 0.773, 0.2686, 0.9627], ["O", 0.4839, 0.5035, 0.5258], ["Si", 0.2659, 0.1382, 0.926], ["O", 0.1824, 0.5639, 0.5881], ["Si", 0.8729, 0.7479, 0.7364], ["Si", 0.3566, 0.8789, 0.9417], ["O", 0.7399, 0.0298, 0.7357], ["O", 0.8397, 0.4861, 0.8364], ["O", 0.9572, 0.6634, 0.7593], ["O", 0.5848, 0.206, 0.8853], ["Si", 0.1462, 0.5812, 0.6335], ["O", 0.3596, 0.6913, 0.478], ["O", 0.7438, 0.3395, 0.9233], ["Si", 0.605, 0.9774, 0.5313], ["Si", 0.2957, 0.7135, 0.519], ["Si", 0.282, 0.2044, 0.5201], ["O", 0.388, 0.2907, 0.527], ["O", 0.7232, 0.0542, 0.9207], ["Si", 0.2903, 0.2837, 0.7566], ["Si", 0.2524, 0.8556, 0.7209], ["O", 0.2018, 0.5887, 0.9541], ["O", 0.5561, 0.7407, 0.8754], ["O", 0.3237, 0.0724, 0.519], ["O", 0.4381, 0.0307, 0.6301], ["O", 0.8974, 0.0776, 0.7882], ["Si", 0.5654, 0.7871, 0.9209], ["Si", 0.6805, 0.615, 0.6077], ["O", 0.7453, 0.8435, 0.8515], ["O", 0.6779, 0.4773, 0.6048], ["Si", 0.9502, 0.412, 0.8255]]}, "structure_after_r2scan_melt": {"lattice_angstrom": [[11.782, 0.0, 0.0], [0.0, 11.782, 0.0], [0.0, 0.0, 33.727]], "sites_fractional": [["Ga", 0.0225, 0.9866, 0.4442], ["In", 0.2377, 0.2511, 0.4346], ["Ga", 0.9864, 0.471, 0.4269], ["In", 0.2924, 0.7359, 0.4456], ["Ga", 0.5458, 0.0096, 0.4328], ["In", 0.7479, 0.2338, 0.4353], ["Ga", 0.5216, 0.5208, 0.4291], ["In", 0.7463, 0.7433, 0.4234], ["As", 0.1174, 0.3753, 0.387], ["As", 0.3614, 0.1385, 0.3872], ["As", 0.1286, 0.8543, 0.4002], ["As", 0.3903, 0.6258, 0.3899], ["As", 0.6361, 0.3855, 0.3932], ["As", 0.908, 0.1224, 0.3979], ["As", 0.6256, 0.8784, 0.385], ["As", 0.8964, 0.6227, 0.3913], ["Ga", 0.9972, 0.245, 0.3479], ["In", 0.2357, 0.9903, 0.3503], ["Ga", 0.0122, 0.7581, 0.3488], ["In", 0.254, 0.5016, 0.3447], ["Ga", 0.543, 0.2217, 0.3654], ["In", 0.7641, 0.0162, 0.3497], ["Ga", 0.5007, 0.7538, 0.3476], ["In", 0.7548, 0.5054, 0.3467], ["As", 0.1151, 0.125, 0.3057], ["As", 0.385, 0.375, 0.3057], ["As", 0.1151, 0.625, 0.3057], ["As", 0.385, 0.875, 0.3057], ["As", 0.6151, 0.125, 0.3057], ["As", 0.885, 0.375, 0.3057], ["As", 0.6151, 0.625, 0.3057], ["As", 0.885, 0.875, 0.3057], ["Ga", 0.0, 0.0, 0.262], ["In", 0.25, 0.25, 0.262], ["Ga", 0.0, 0.5, 0.262], ["In", 0.25, 0.75, 0.262], ["Ga", 0.5, 0.0, 0.262], ["In", 0.75, 0.25, 0.262], ["Ga", 0.5, 0.5, 0.262], ["In", 0.75, 0.75, 0.262], ["As", 0.1151, 0.375, 0.2183], ["As", 0.385, 0.125, 0.2183], ["As", 0.1151, 0.875, 0.2183], ["As", 0.385, 0.625, 0.2183], ["As", 0.6151, 0.375, 0.2183], ["As", 0.885, 0.125, 0.2183], ["As", 0.6151, 0.875, 0.2183], ["As", 0.885, 0.625, 0.2183], ["Ga", 0.0, 0.25, 0.1747], ["In", 0.25, 0.0, 0.1747], ["Ga", 0.0, 0.75, 0.1747], ["In", 0.25, 0.5, 0.1747], ["Ga", 0.5, 0.25, 0.1747], ["In", 0.75, 0.0, 0.1747], ["Ga", 0.5, 0.75, 0.1747], ["In", 0.75, 0.5, 0.1747], ["As", 0.1151, 0.125, 0.131], ["As", 0.385, 0.375, 0.131], ["As", 0.1151, 0.625, 0.131], ["As", 0.385, 0.875, 0.131], ["As", 0.6151, 0.125, 0.131], ["As", 0.885, 0.375, 0.131], ["As", 0.6151, 0.625, 0.131], ["As", 0.885, 0.875, 0.131], ["Ga", 0.0015, 0.0025, 0.0909], ["In", 0.256, 0.2452, 0.0872], ["Ga", 0.9958, 0.5036, 0.0886], ["In", 0.2466, 0.7508, 0.0912], ["Ga", 0.5041, 0.9956, 0.0864], ["In", 0.742, 0.2562, 0.0868], ["Ga", 0.4961, 0.5044, 0.0911], ["In", 0.7329, 0.7649, 0.0826], ["As", 0.1301, 0.3885, 0.0463], ["As", 0.3694, 0.1046, 0.0436], ["As", 0.1208, 0.8888, 0.0462], ["As", 0.3878, 0.6366, 0.0477], ["As", 0.611, 0.3934, 0.0456], ["As", 0.8909, 0.1254, 0.046], ["As", 0.6191, 0.9048, 0.0362], ["As", 0.8696, 0.6123, 0.0467], ["Ga", 0.9716, 0.2922, 0.0175], ["In", 0.2168, 0.0131, 0.9893], ["Ga", 0.9717, 0.7693, 0.0212], ["In", 0.2465, 0.5296, 0.0036], ["Ga", 0.5215, 0.2216, 0.021], ["In", 0.8781, 0.0005, 0.981], ["Ga", 0.4654, 0.7941, 0.0059], ["In", 0.761, 0.4806, 0.9949], ["O", 0.1681, 0.1227, 0.8739], ["O", 0.2585, 0.0634, 0.7518], ["Si", 0.6082, 0.4402, 0.506], ["O", 0.8534, 0.8391, 0.9995], ["O", 0.6557, 0.5188, 0.9491], ["O", 0.9876, 0.619, 0.5891], ["Si", 0.6827, 0.0597, 0.5098], ["O", 0.8702, 0.5519, 0.5279], ["Si", 0.6265, 0.9842, 0.649], ["O", 0.0707, 0.6603, 0.809], ["O", 0.3492, 0.6482, 0.7336], ["O", 0.5842, 0.9996, 0.484], ["Si", 0.5579, 0.2351, 0.5631], ["O", 0.748, 0.7556, 0.4875], ["O", 0.5679, 0.0065, 0.8551], ["Si", 0.0137, 0.027, 0.6899], ["Si", 0.1476, 0.147, 0.5071], ["O", 0.6864, 0.6279, 0.8267], ["O", 0.7842, 0.767, 0.7175], ["O", 0.5056, 0.8698, 0.9202], ["O", 0.9273, 0.4003, 0.7018], ["O", 0.0791, 0.4451, 0.8383], ["Si", 0.0326, 0.8738, 0.9227], ["O", 0.0905, 0.9129, 0.8816], ["O", 0.6963, 0.4529, 0.876], ["Si", 0.4317, 0.3997, 0.6812], ["Si", 0.4317, 0.5449, 0.6084], ["Si", 0.9532, 0.2251, 0.5532], ["Si", 0.4763, 0.5977, 0.7359], ["Si", 0.7689, 0.553, 0.8559], ["O", 0.1992, 0.2657, 0.491], ["Si", 0.5328, 0.9484, 0.814], ["Si", 0.6656, 0.7475, 0.6952], ["O", 0.8635, 0.3222, 0.5387], ["O", 0.6703, 0.3036, 0.679], ["O", 0.3729, 0.5298, 0.5645], ["O", 0.9226, 0.8935, 0.4736], ["Si", 0.2, 0.6823, 0.9183], ["O", 0.2668, 0.5479, 0.8144], ["O", 0.0698, 0.3236, 0.6518], ["Si", 0.9588, 0.4121, 0.655], ["Si", 0.3701, 0.4673, 0.8001], ["Si", 0.8802, 0.6488, 0.5632], ["O", 0.5663, 0.6998, 0.7252], ["O", 0.1275, 0.4581, 0.7369], ["O", 0.4698, 0.2733, 0.6968], ["Si", 0.7252, 0.0699, 0.7626], ["O", 0.8172, 0.256, 0.6284], ["O", 0.6036, 0.2528, 0.6082], ["O", 0.3019, 0.7717, 0.9091], ["O", 0.142, 0.0622, 0.4679], ["O", 0.6365, 0.1635, 0.9934], ["O", 0.9428, 0.0935, 0.6568], ["O", 0.0942, 0.7568, 0.9374], ["O", 0.5898, 0.3524, 0.541], ["Si", 0.5906, 0.2056, 0.6984], ["O", 0.8027, 0.9801, 0.7382], ["Si", 0.8482, 0.1205, 0.6241], ["O", 0.7678, 0.6511, 0.5896], ["Si", 0.4569, 0.3067, 0.8717], ["O", 0.8182, 0.1237, 0.9482], ["Si", 0.7929, 0.7709, 0.9006], ["O", 0.3481, 0.8854, 0.9749], ["O", 0.5484, 0.7794, 0.5169], ["O", 0.9596, 0.3683, 0.7764], ["O", 0.1605, 0.625, 0.877], ["O", 0.5397, 0.8098, 0.8185], ["O", 0.1694, 0.6988, 0.6189], ["O", 0.2651, 0.7928, 0.6833], ["O", 0.4226, 0.9399, 0.5502], ["O", 0.7348, 0.4132, 0.4865], ["Si", 0.2581, 0.7478, 0.7284], ["O", 0.6247, 0.9939, 0.7823], ["O", 0.0523, 0.2944, 0.5751], ["Si", 0.2851, 0.7445, 0.6388], ["Si", 0.0246, 0.6881, 0.7651], ["Si", 0.1432, 0.5678, 0.8347], ["Si", 0.8385, 0.8523, 0.5087], ["O", 0.6249, 0.1265, 0.547], ["O", 0.3977, 0.0199, 0.4169], ["O", 0.2331, 0.1463, 0.9505], ["O", 0.1775, 0.9741, 0.8153], ["O", 0.6827, 0.6511, 0.6617], ["Si", 0.6364, 0.4189, 0.9178], ["O", 0.8948, 0.7745, 0.5426], ["O", 0.5035, 0.6935, 0.9662], ["O", 0.6318, 0.8698, 0.6754], ["O", 0.6051, 0.6493, 0.4503], ["O", 0.4739, 0.5391, 0.7799], ["Si", 0.1006, 0.021, 0.8518], ["O", 0.5076, 0.4335, 0.4745], ["O", 0.2531, 0.2687, 0.6055], ["O", 0.8975, 0.8512, 0.9144], ["O", 0.16, 0.475, 0.6065], ["Si", 0.6275, 0.1187, 0.8722], ["O", 0.4435, 0.4279, 0.6341], ["Si", 0.6212, 0.7348, 0.8463], ["O", 0.6085, 0.1128, 0.9196], ["O", 0.4991, 0.4988, 0.7046], ["O", 0.3313, 0.9993, 0.9061], ["O", 0.764, 0.9548, 0.5259], ["O", 0.8995, 0.1241, 0.5803], ["O", 0.2965, 0.4102, 0.6906], ["O", 0.3598, 0.2233, 0.8882], ["Si", 0.4132, 0.9514, 0.5979], ["O", 0.0443, 0.9714, 0.9567], ["O", 0.7623, 0.1466, 0.4862], ["O", 0.9507, 0.5826, 0.7478], ["O", 0.3189, 0.3802, 0.7677], ["O", 0.9526, 0.4162, 0.4737], ["O", 0.5553, 0.5974, 0.6005], ["O", 0.366, 0.6332, 0.637], ["O", 0.5751, 0.0873, 0.6743], ["O", 0.7033, 0.7685, 0.9371], ["O", 0.4042, 0.9832, 0.8035], ["Si", 0.2795, 0.9644, 0.7841], ["Si", 0.1361, 0.3393, 0.6096], ["Si", 0.9912, 0.4534, 0.7404], ["O", 0.5436, 0.9545, 0.6124], ["O", 0.2845, 0.8425, 0.7617], ["Si", 0.8583, 0.428, 0.5087], ["O", 0.6099, 0.1382, 0.4093], ["O", 0.3698, 0.8565, 0.4773], ["O", 0.0261, 0.0881, 0.7338], ["O", 0.9766, 0.0649, 0.839], ["Si", 0.3042, 0.6106, 0.5328], ["O", 0.8278, 0.6404, 0.888], ["O", 0.764, 0.1253, 0.8638], ["Si", 0.6985, 0.3227, 0.6331], ["O", 0.1301, 0.7039, 0.7353], ["O", 0.3445, 0.848, 0.6166], ["O", 0.4154, 0.3944, 0.8375], ["O", 0.5063, 0.3815, 0.9083], ["Si", 0.8693, 0.1512, 0.8346], ["O", 0.0127, 0.1607, 0.5164], ["O", 0.96, 0.9003, 0.6949], ["O", 0.1502, 0.0451, 0.6804], ["O", 0.3123, 0.5957, 0.4858], ["O", 0.1841, 0.2481, 0.7243], ["O", 0.9194, 0.2777, 0.843], ["O", 0.7452, 0.0299, 0.6302], ["Si", 0.6937, 0.1767, 0.9499], ["O", 0.626, 0.5701, 0.5218], ["Si", 0.2741, 0.1266, 0.9057], ["O", 0.1702, 0.6059, 0.5454], ["Si", 0.8731, 0.8637, 0.7303], ["Si", 0.3703, 0.882, 0.9262], ["O", 0.656, 0.1678, 0.7386], ["O", 0.8671, 0.4942, 0.8303], ["O", 0.9458, 0.8019, 0.765], ["O", 0.56, 0.2283, 0.8546], ["Si", 0.1229, 0.5995, 0.5901], ["O", 0.3457, 0.7399, 0.5442], ["O", 0.6995, 0.309, 0.9365], ["Si", 0.4209, 0.833, 0.5209], ["Si", 0.6256, 0.6872, 0.4967], ["Si", 0.3087, 0.1683, 0.5786], ["O", 0.4221, 0.2199, 0.5582], ["O", 0.8979, 0.3815, 0.9861], ["Si", 0.2318, 0.3741, 0.7303], ["Si", 0.1621, 0.1153, 0.7238], ["O", 0.2306, 0.5837, 0.9493], ["O", 0.5591, 0.6823, 0.8863], ["O", 0.2218, 0.1137, 0.5461], ["O", 0.3451, 0.0661, 0.6081], ["O", 0.8108, 0.1372, 0.7916], ["Si", 0.5689, 0.7468, 0.9292], ["Si", 0.6804, 0.5878, 0.6193], ["O", 0.7241, 0.8192, 0.8623], ["O", 0.7135, 0.454, 0.6218], ["Si", 0.9562, 0.3957, 0.8232]]}, "structure_after_r2scan": {"lattice_angstrom": [[11.782, 0.0, 0.0], [0.0, 11.782, 0.0], [0.0, 0.0, 33.727]], "sites_fractional": [["Ga", 0.0083, 0.9901, 0.4441], ["In", 0.2311, 0.2359, 0.4351], ["Ga", 0.9864, 0.4674, 0.4272], ["In", 0.2747, 0.7392, 0.4455], ["Ga", 0.548, 0.0084, 0.4306], ["In", 0.7379, 0.2367, 0.4349], ["Ga", 0.5131, 0.5217, 0.4285], ["In", 0.7497, 0.74, 0.4246], ["As", 0.1207, 0.3711, 0.3885], ["As", 0.3567, 0.1294, 0.3867], ["As", 0.1177, 0.8556, 0.401], ["As", 0.3821, 0.6318, 0.39], ["As", 0.6299, 0.387, 0.3922], ["As", 0.9011, 0.1252, 0.3975], ["As", 0.6274, 0.8717, 0.3854], ["As", 0.8994, 0.6206, 0.392], ["Ga", 0.9979, 0.2445, 0.3483], ["In", 0.2312, 0.9816, 0.3493], ["Ga", 0.009, 0.7553, 0.3487], ["In", 0.2551, 0.503, 0.3457], ["Ga", 0.534, 0.2218, 0.3643], ["In", 0.763, 0.0129, 0.3493], ["Ga", 0.5002, 0.7499, 0.3472], ["In", 0.7557, 0.5042, 0.3466], ["As", 0.1151, 0.125, 0.3057], ["As", 0.385, 0.375, 0.3057], ["As", 0.1151, 0.625, 0.3057], ["As", 0.385, 0.875, 0.3057], ["As", 0.6151, 0.125, 0.3057], ["As", 0.885, 0.375, 0.3057], ["As", 0.6151, 0.625, 0.3057], ["As", 0.885, 0.875, 0.3057], ["Ga", 0.0, 0.0, 0.262], ["In", 0.25, 0.25, 0.262], ["Ga", 0.0, 0.5, 0.262], ["In", 0.25, 0.75, 0.262], ["Ga", 0.5, 0.0, 0.262], ["In", 0.75, 0.25, 0.262], ["Ga", 0.5, 0.5, 0.262], ["In", 0.75, 0.75, 0.262], ["As", 0.1151, 0.375, 0.2183], ["As", 0.385, 0.125, 0.2183], ["As", 0.1151, 0.875, 0.2183], ["As", 0.385, 0.625, 0.2183], ["As", 0.6151, 0.375, 0.2183], ["As", 0.885, 0.125, 0.2183], ["As", 0.6151, 0.875, 0.2183], ["As", 0.885, 0.625, 0.2183], ["Ga", 0.0, 0.25, 0.1747], ["In", 0.25, 0.0, 0.1747], ["Ga", 0.0, 0.75, 0.1747], ["In", 0.25, 0.5, 0.1747], ["Ga", 0.5, 0.25, 0.1747], ["In", 0.75, 0.0, 0.1747], ["Ga", 0.5, 0.75, 0.1747], ["In", 0.75, 0.5, 0.1747], ["As", 0.1151, 0.125, 0.131], ["As", 0.385, 0.375, 0.131], ["As", 0.1151, 0.625, 0.131], ["As", 0.385, 0.875, 0.131], ["As", 0.6151, 0.125, 0.131], ["As", 0.885, 0.375, 0.131], ["As", 0.6151, 0.625, 0.131], ["As", 0.885, 0.875, 0.131], ["Ga", 0.9997, 0.004, 0.0898], ["In", 0.2535, 0.2477, 0.0878], ["Ga", 0.999, 0.501, 0.0889], ["In", 0.2483, 0.7526, 0.0895], ["Ga", 0.5006, 0.995, 0.086], ["In", 0.7446, 0.2534, 0.0877], ["Ga", 0.4966, 0.5054, 0.0899], ["In", 0.7326, 0.7626, 0.0831], ["As", 0.1257, 0.3852, 0.0447], ["As", 0.3656, 0.1086, 0.043], ["As", 0.1218, 0.887, 0.0461], ["As", 0.3866, 0.6354, 0.0462], ["As", 0.6117, 0.3892, 0.0458], ["As", 0.8838, 0.1204, 0.0458], ["As", 0.6191, 0.9036, 0.0364], ["As", 0.869, 0.6087, 0.0468], ["Ga", 0.9678, 0.2856, 0.016], ["In", 0.2136, 0.0101, 0.988], ["Ga", 0.971, 0.7675, 0.0219], ["In", 0.2443, 0.5284, 0.0034], ["Ga", 0.5189, 0.2232, 0.0208], ["In", 0.8708, 0.9963, 0.9804], ["Ga", 0.4664, 0.7927, 0.0051], ["In", 0.7589, 0.4784, 0.9942], ["O", 0.164, 0.1195, 0.8734], ["O", 0.2568, 0.0599, 0.75], ["Si", 0.5951, 0.4455, 0.5058], ["O", 0.8568, 0.8366, 0.9987], ["O", 0.65, 0.5175, 0.9497], ["O", 0.9774, 0.6176, 0.5875], ["Si", 0.6754, 0.0631, 0.5093], ["O", 0.8609, 0.553, 0.5253], ["Si", 0.6151, 0.987, 0.6493], ["O", 0.0637, 0.6549, 0.809], ["O", 0.3409, 0.6467, 0.7312], ["O", 0.5781, 0.0062, 0.4822], ["Si", 0.5472, 0.2399, 0.5627], ["O", 0.736, 0.7602, 0.4886], ["O", 0.5572, 0.0065, 0.8535], ["Si", 0.0086, 0.026, 0.689], ["Si", 0.1352, 0.1552, 0.507], ["O", 0.689, 0.6267, 0.8262], ["O", 0.7756, 0.7678, 0.7154], ["O", 0.5024, 0.8688, 0.919], ["O", 0.9125, 0.397, 0.7038], ["O", 0.0762, 0.4422, 0.8387], ["Si", 0.0307, 0.873, 0.9213], ["O", 0.0856, 0.9108, 0.88], ["O", 0.6949, 0.4528, 0.8769], ["Si", 0.4218, 0.4014, 0.6803], ["Si", 0.4223, 0.5434, 0.6068], ["Si", 0.9413, 0.2291, 0.5543], ["Si", 0.4686, 0.5985, 0.7357], ["Si", 0.7676, 0.5522, 0.8565], ["O", 0.1935, 0.2709, 0.4911], ["Si", 0.5271, 0.9451, 0.8124], ["Si", 0.6548, 0.7479, 0.694], ["O", 0.8525, 0.3261, 0.5396], ["O", 0.6579, 0.3053, 0.6793], ["O", 0.3621, 0.5275, 0.5633], ["O", 0.9079, 0.8957, 0.4725], ["Si", 0.1965, 0.6825, 0.918], ["O", 0.2641, 0.5498, 0.8165], ["O", 0.0587, 0.3299, 0.6528], ["Si", 0.9474, 0.418, 0.6573], ["Si", 0.3626, 0.4659, 0.8], ["Si", 0.8709, 0.6481, 0.5604], ["O", 0.5618, 0.6979, 0.7258], ["O", 0.1137, 0.4532, 0.7345], ["O", 0.4576, 0.2756, 0.6977], ["Si", 0.7167, 0.0707, 0.7623], ["O", 0.8078, 0.2557, 0.6298], ["O", 0.5935, 0.2568, 0.6075], ["O", 0.299, 0.7715, 0.9083], ["O", 0.1293, 0.0697, 0.468], ["O", 0.6299, 0.1597, 0.9928], ["O", 0.9375, 0.0915, 0.6555], ["O", 0.0924, 0.7583, 0.9371], ["O", 0.5757, 0.3598, 0.5416], ["Si", 0.579, 0.2078, 0.6988], ["O", 0.7967, 0.98, 0.7387], ["Si", 0.8389, 0.1211, 0.6245], ["O", 0.7586, 0.648, 0.5873], ["Si", 0.453, 0.3051, 0.8709], ["O", 0.8098, 0.1191, 0.9469], ["Si", 0.792, 0.7697, 0.9006], ["O", 0.3463, 0.8852, 0.9744], ["O", 0.5273, 0.7819, 0.5112], ["O", 0.9551, 0.3636, 0.7782], ["O", 0.1518, 0.6238, 0.8781], ["O", 0.5436, 0.8079, 0.8165], ["O", 0.1617, 0.7046, 0.6147], ["O", 0.2486, 0.7837, 0.6815], ["O", 0.4119, 0.9417, 0.5497], ["O", 0.7205, 0.4153, 0.4864], ["Si", 0.2441, 0.7422, 0.7269], ["O", 0.6171, 0.9925, 0.7807], ["O", 0.0377, 0.3005, 0.5769], ["Si", 0.2768, 0.7435, 0.637], ["Si", 0.0135, 0.684, 0.7654], ["Si", 0.1387, 0.5663, 0.8353], ["Si", 0.8272, 0.8567, 0.509], ["O", 0.6151, 0.1328, 0.5452], ["O", 0.3996, 0.0118, 0.4157], ["O", 0.2312, 0.1453, 0.9503], ["O", 0.1704, 0.9734, 0.8135], ["O", 0.6739, 0.6553, 0.6594], ["Si", 0.6322, 0.4183, 0.9178], ["O", 0.8875, 0.7749, 0.5414], ["O", 0.5028, 0.6955, 0.965], ["O", 0.6202, 0.8716, 0.6757], ["O", 0.6017, 0.6474, 0.4487], ["O", 0.4656, 0.5409, 0.7801], ["Si", 0.0962, 0.0193, 0.8505], ["O", 0.4973, 0.4365, 0.4732], ["O", 0.2379, 0.2684, 0.6058], ["O", 0.8966, 0.8485, 0.9139], ["O", 0.1501, 0.4782, 0.6062], ["Si", 0.6198, 0.1161, 0.8712], ["O", 0.4364, 0.4259, 0.6326], ["Si", 0.6247, 0.7355, 0.8452], ["O", 0.5995, 0.1129, 0.9185], ["O", 0.4925, 0.4982, 0.7039], ["O", 0.3253, 0.9961, 0.9048], ["O", 0.7533, 0.9581, 0.5275], ["O", 0.8861, 0.1248, 0.5793], ["O", 0.2883, 0.4162, 0.6892], ["O", 0.3553, 0.2217, 0.8885], ["Si", 0.4038, 0.9538, 0.5974], ["O", 0.0418, 0.9691, 0.9558], ["O", 0.7566, 0.1481, 0.4854], ["O", 0.9378, 0.5769, 0.7506], ["O", 0.3069, 0.3843, 0.7665], ["O", 0.9352, 0.4058, 0.4715], ["O", 0.547, 0.5953, 0.599], ["O", 0.3584, 0.6328, 0.6356], ["O", 0.5619, 0.0902, 0.6748], ["O", 0.7003, 0.7724, 0.9365], ["O", 0.3967, 0.9714, 0.8016], ["Si", 0.2726, 0.9596, 0.7819], ["Si", 0.1246, 0.3435, 0.6107], ["Si", 0.9778, 0.4476, 0.7416], ["O", 0.5332, 0.9606, 0.6126], ["O", 0.2679, 0.8404, 0.759], ["Si", 0.8457, 0.4267, 0.5072], ["O", 0.6083, 0.1366, 0.4064], ["O", 0.3398, 0.8643, 0.4794], ["O", 0.0247, 0.0908, 0.7325], ["O", 0.9691, 0.0606, 0.8386], ["Si", 0.2928, 0.6122, 0.5322], ["O", 0.8253, 0.6391, 0.8892], ["O", 0.756, 0.1184, 0.8638], ["Si", 0.6879, 0.3232, 0.6334], ["O", 0.118, 0.6963, 0.7349], ["O", 0.3383, 0.8501, 0.6172], ["O", 0.4078, 0.3863, 0.8357], ["O", 0.5013, 0.384, 0.907], ["Si", 0.8619, 0.1473, 0.8347], ["O", 0.0017, 0.1672, 0.5174], ["O", 0.9562, 0.9, 0.6953], ["O", 0.1458, 0.0423, 0.6797], ["O", 0.3033, 0.6018, 0.4848], ["O", 0.1867, 0.2453, 0.7213], ["O", 0.913, 0.2724, 0.8451], ["O", 0.7371, 0.0314, 0.632], ["Si", 0.6862, 0.1742, 0.9493], ["O", 0.6119, 0.5764, 0.5212], ["Si", 0.2694, 0.1243, 0.9049], ["O", 0.1587, 0.6041, 0.5436], ["Si", 0.8653, 0.8627, 0.7296], ["Si", 0.3678, 0.8805, 0.9255], ["O", 0.6473, 0.1687, 0.7382], ["O", 0.8656, 0.4919, 0.832], ["O", 0.9372, 0.8001, 0.765], ["O", 0.5574, 0.2288, 0.8536], ["Si", 0.1122, 0.6005, 0.5888], ["O", 0.3347, 0.7382, 0.5453], ["O", 0.693, 0.3072, 0.937], ["Si", 0.4013, 0.8349, 0.5202], ["Si", 0.6126, 0.6903, 0.495], ["Si", 0.2968, 0.1707, 0.5788], ["O", 0.4118, 0.2219, 0.5593], ["O", 0.8911, 0.3727, 0.9842], ["Si", 0.2232, 0.374, 0.7286], ["Si", 0.1608, 0.1134, 0.722], ["O", 0.2284, 0.5854, 0.949], ["O", 0.5594, 0.6836, 0.8843], ["O", 0.2088, 0.1188, 0.5459], ["O", 0.3352, 0.0686, 0.6076], ["O", 0.8024, 0.1373, 0.7915], ["Si", 0.5666, 0.7477, 0.9273], ["Si", 0.6717, 0.5881, 0.6179], ["O", 0.7261, 0.8197, 0.8617], ["O", 0.7036, 0.4548, 0.6229], ["Si", 0.9537, 0.3901, 0.825]]}, "definitions": "The barrier for holes is the channel's valence edge less the insulator's, and that for electrons is the insulator's conduction edge less the channel's. By our own rule, the glass's valence edge passes over one filled level for every 20 anions, which in oxides usually puts it 0.2 to 0.7 eV under the highest, and with nitrogen can put it further. Its conduction edge passes over up to as many empty levels that are spread over fewer than ten atoms.", "run_times": ["r²SCAN and HSE06 on the channel's crystal in our DFT code (8 atoms): 279 s on 16 vCPUs (AMD EPYC).", "melt, quench and vibrations of the glass with PET-MAD, 6 runs (117 atoms): 2,438 to 2,602 s each on 4 vCPUs (AMD EPYC).", "r²SCAN relaxation of the glass in our DFT code, 6 runs (117 atoms): 114 to 294 s each on 16 vCPUs (AMD EPYC, Intel Xeon).", "levels of the glass in our DFT code, once with HSE06 and twice with dielectric-dependent PBE0, 6 runs (117 atoms): 205 to 374 s each on 16 vCPUs (AMD EPYC, Intel Xeon).", "melt and quench of the insulator on the channel with PET-MAD, 4 runs (259 atoms): 742 to 1,408 s each on 16 vCPUs (AMD EPYC, Intel Xeon).", "r²SCAN dynamics of the stack in our DFT code, 156 runs (259 atoms): 1,006 to 3,681 s each on 16 vCPUs (AMD EPYC, Intel Xeon).", "r²SCAN relaxation of the stack in our DFT code, 8 runs (259 atoms): 210 to 949 s each on 16 vCPUs (AMD EPYC, Intel Xeon)."]}